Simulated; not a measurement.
{"formula": "Cu3Fe2(SeO3)6", "space_group": "P2_1/c", "property": "relaxed structure and formation energy", "method": {"name": "r²SCAN+U (U = 2.5 eV on Fe)", "program": "dft", "known_error": "On oxides and halides with a U in our tests, it missed measured formation enthalpies by 0.03 eV per atom and volumes by 1% on average. Its competing phases and elements may have used any of our builds. Put on one zero, their energies agreed within 0.13 meV per atom in nine of ten, but about one magnetic run in fifty ended in another state."}, "notes": ["A learned potential took the relaxation's first steps, and DFT finished it. No distortion of lower symmetry was looked for, except any that an order of spins or orbitals brings, so the crystal may be unstable against one.", "The hull is built from a list of measured and predicted phases of these elements, in the same method. Most of those were relaxed by a learned potential and then loosely by DFT, which in a few left the potential's cell as it was.", "The energies of the metals with a U, and of O₂, F₂ and Cl₂, each have a shift that is fitted to measured formation enthalpies.", "A label such as Cu1 counts that element's sites, in the structure's order.", "The formation energy is relative to fcc Cu, Fe's fitted energy, trigonal Se and O₂'s fitted energy.", "Our list of phases has no other structure of this formula, so none was compared.", "r²SCAN binds monovalent Cu in oxides too weakly against divalent Cu and the metal, by about 0.1 eV for each Cu atom in our test against measurement. So it makes Cu₂O unstable against CuO and Cu, though the real one is stable.", "r²SCAN+U can choose the wrong magnetic order, or give one to a crystal that really has none."], "caution": "Some of these results are doubtful; see the notes after them.", "structure": {"cell": {"a": 12.459, "b": 8.23, "c": 7.653, "beta": 96}, "sites": [["Cu", "2a", 0, 0, 0], ["Cu", "4e", 0.1195, 0.1279, 0.3637], ["Fe", "4e", 0.3239, 0.5065, 0.1314], ["Se", "4e", 0.1048, 0.6894, 0.1869], ["Se", "4e", 0.284, 0.0978, 0.0525], ["Se", "4e", 0.4562, 0.6993, 0.8586], ["O", "4e", -0.0029, 0.7321, 0.5452], ["O", "4e", 0.0165, 0.5389, 0.2477], ["O", "4e", 0.1773, 0.0341, 0.1553], ["O", "4e", 0.1719, 0.5942, 0.0367], ["O", "4e", 0.2473, 0.0131, 0.8541], ["O", "4e", 0.2475, 0.1997, 0.5076], ["O", "4e", 0.3689, 0.7342, 0.1872], ["O", "4e", 0.3886, 0.5281, 0.9091], ["O", "4e", 0.4449, 0.1145, 0.7533]], "relaxed_in": "r²SCAN+U (U = 2.5 eV on Fe)", "before_relaxation": {"source": "a measured one from the Crystallography Open Database", "space_group": "P2_1/c", "cell": {"a": 12.417, "b": 8.269, "c": 7.627, "beta": 96.31}, "sites": [["Cu", "2a", 0, 0, 0], ["Cu", "4e", 0.1188, 0.1206, 0.3734], ["Fe", "4e", 0.3258, 0.5053, 0.1343], ["Se", "4e", 0.1055, 0.6845, 0.1833], ["Se", "4e", 0.2819, 0.0984, 0.0536], ["Se", "4e", 0.4554, 0.6983, 0.8608], ["O", "4e", 0.0002, 0.735, 0.5423], ["O", "4e", 0.0185, 0.5339, 0.2408], ["O", "4e", 0.1726, 0.037, 0.1494], ["O", "4e", 0.1747, 0.5928, 0.0326], ["O", "4e", 0.249, 0.0168, 0.8521], ["O", "4e", 0.2488, 0.2001, 0.5101], ["O", "4e", 0.3679, 0.7313, 0.1919], ["O", "4e", 0.3874, 0.5292, 0.9099], ["O", "4e", 0.4471, 0.1143, 0.7537]]}}, "values": {"formation_energy_eV_per_atom": -1.035, "energy_above_hull_meV_per_atom": 0, "band_gap_eV": 1.32, "gap_is_direct": true, "least_direct_gap_eV": 1.32, "density_g_per_cm3": 4.53, "volume_Å3_per_atom": 13.46, "magnetic_order": "antiferromagnetic", "kind_of_order_is_decided_in_this_method": true, "net_moment_μB_per_formula_unit": 0.0, "dimensions_of_bonding": 3, "is_polar": false, "nearest_neighbours_Å": {"Se–O": 1.68, "Cu–O": 1.93, "Fe–O": 1.96}, "neighbours": {"Cu1": "6 O (2 at 1.94, 2 at 1.99 and 2 at 2.41 Å) [CuO₆ octahedron, uneven bonds, angles 72 to 108°]", "Cu2": "5 O (4 at 1.93 to 2.03 and 1 at 2.31 Å)", "Fe": "6 O at 1.96 to 2.12 Å [FeO₆ octahedron, angles 77 to 101°]", "Se1, Se2 and Se3": "3 O at 1.68 to 1.76 Å [SeO₃ trigonal pyramid]", "O1 and O2": "1 Se at 1.75 to 1.76 Å and 2 Cu at 1.94 to 2.03 Å", "O3": "1 Se at 1.70 Å and 2 Cu at 1.97 and 2.41 Å", "O4": "1 Se at 1.68 Å, 1 Fe at 2.08 Å and 1 Cu at 2.31 Å", "O5, O7, O8 and O9": "1 Se at 1.69 to 1.72 Å and 1 Fe at 1.96 to 2.04 Å (Se–O–Fe 122 to 132°)", "O6": "1 Se at 1.75 Å, 1 Cu at 1.93 Å and 1 Fe at 2.12 Å"}, "shortest_distances_of_other_pairs_Å": {"Cu–Cu": 3.19, "Cu–Fe": 3.29}, "lowest_mixture_of_other_formulas": [{"formula": "CuSeO3", "space_group": "Pbca", "share_of_atoms": 0.517, "formation_energy_eV_per_atom": -0.878, "structure_is_from": "the Materials Project"}, {"formula": "Fe2(SeO3)3", "space_group": "P6_3/m", "share_of_atoms": 0.483, "formation_energy_eV_per_atom": -1.183}], "energy_above_that_mixture_meV_per_atom": -10}, "measured": ["Measured at 293 K: a = 12.417 Å, b = 8.269 Å, c = 7.627 Å and β = 96.31° (Acta Chemica Scandinavica, 1995; COD 1558109). The relaxed volume is 0.3% larger. In the measured cell, the relaxed fractional coordinates put every atom within 0.10 Å of its measured place.", "Measured: volume 13.24 Å³/atom (293 K, diffraction).", "Measured: volume 13.42 Å³/atom (293 K, diffraction)."], "notes_on_the_results": {"notes": ["Through its 6 O, Cu1 shares edges with 2 Cu, and corners with 2 Cu (Cu–O–Cu 130°) and 6 Se. Through its 5 O, Cu2 shares edges with 1 Cu, 1 Fe and 1 Se, and corners with 1 Cu (Cu–O–Cu 130°) and 3 Se. Through its 6 O, Fe shares an edge with 1 Cu, and corners with 6 Se. Through its 3 O, Se1 shares an edge with 1 Cu, and corners with 3 Cu and 1 Fe. Through its 3 O, Se2 shares corners with 3 Cu and 2 Fe. Through its 3 O, Se3 shares corners with 3 Fe.", "The relaxed crystal is itself among the listed phases, one from the Materials Project, and the Materials Project or the COD lists a sample in its space group.", "Occupations of the d shells' natural orbitals, out of 1 for each spin, with U = 2.5 eV on Fe: Fe, majority 1.00 × 2, 0.99 × 3 and minority 0.25, 0.23, 0.10, 0.09 × 2.", "The band gap is direct, at the zone-boundary point k = (0, 0.5, 0.5). The conduction bands are as low at the zone-boundary point k = (0.5, 0.5, −0.5), to within 0.01 eV. Here k is in the reciprocal axes of the conventional cell.", "The crystal has moments on Cu, which has no U, and in our tests on such compounds the gap in r²SCAN+U was typically a third of HSE06's."]}, "run_times": {"relaxation_and_ground_state": ["The learned potential PET-OMat, first guess at the structure, which DFT may not use (58 atoms): 19 s on 4 vCPUs (AMD EPYC).", "r²SCAN+U single point, 41 runs: from 14 s (58 atoms, 18 k-points, light settings) to 92 s (58 atoms, 60 k-points, spin-polarised) on 16 vCPUs, summing to 34 min.", "r²SCAN+U relaxation, 2 runs (58 atoms, spin-polarised): 66 s (12 k-points, 7 steps) and 1.9 min (24 k-points, 9 steps) on 16 vCPUs.", "r²SCAN+U single point with band energies, 3 runs (58 atoms, 60 k-points, spin-polarised): from 2.7 min (bands at 52 k-points) to 3.0 min (bands at 84 k-points) on 16 vCPUs (AMD EPYC), summing to 8.4 min.", "Together these used 12 vCPU-hours."]}}